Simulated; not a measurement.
{"formula": "Ba5MgAg2", "space_group": "I4/mcm", "property": "Bader charges", "method": {"name": "r²SCAN, with Bader's analysis of the density", "program": "our DFT code", "known_error": "In our tests on over 100 crystals, our DFT code's and VASP's mean charges of an element differed by 0.01 e in the median, and by about 0.3 e at most, in perchlorates, where our DFT code's match a calculation with all the electrons."}, "notes": ["A Bader charge is not an oxidation state: in a salt it's usually smaller, and in an alloy it also counts how the atoms share the space.", "Our own script averages the atoms' charges, and gives any maximum of the density on a bond between two like atoms of a non-metal or metalloid to those atoms.", "The remaining notes are on the crystal's structure and ground state.", "r²SCAN can give a metal moments that are too large, or that the real one lacks, and can choose the wrong order."], "caution": "Some of these results are doubtful; see the notes after them.", "structure": {"cell": {"a": 9.181, "c": 16.846}, "sites": [["Ba", "4c", 0, 0, 0], ["Ba", "16l", 0.1676, 0.6676, 0.1384], ["Mg", "4a", 0, 0, 0.25], ["Ag", "8h", 0.3838, 0.8838, 0]], "relaxed_in": "r²SCAN", "starting_structure": "a calculated one from the Alexandria database"}, "values": {"mean_charges_e": null}, "ground_state": {"method": "r²SCAN", "program": "our DFT code", "energy_above_hull_meV_per_atom": 2, "magnetic_order": "ferrimagnetic", "kind_of_order_is_decided_in_this_method": false}, "notes_on_the_results": {"notes": ["A run for this analysis departs from the ground state's: a moment differs by 0.19 μB. So one of the two isn't converged, or they are in different states. For that reason its figures, which follow, don't count as the crystal's values.", "Bader charges, in e, as each element's mean: Ba +0.88, Mg −1.70 and Ag −1.35.", "The atoms' regions have mean volumes, in Å³, of: Ba 40.2, Mg 67.3 and Ag 43.4."]}, "run_times": {"this_property": ["Our DFT code, r²SCAN single point with Bader charges, 2 runs (16 atoms, 128 k-points, spin-polarised): 88 s to 4.1 min each on 16 vCPUs (AMD EPYC)."]}}